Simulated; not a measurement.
{"formula": "Pt2ZnAl3", "space_group": "Pmc2_1", "property": "electric field gradients and quadrupole couplings", "method": {"name": "r²SCAN", "program": "dft", "known_error": "These runs use's own PAW data, which differ from the ground state's."}, "notes": ["The gradients are for atoms at rest. Vzz is the tensor's principal value of largest size. A coupling is the size of eQVzz/h, for the isotope's tabulated quadrupole moment Q (Stone, IAEA, INDC(NDS)-0833, 2021). A site's number counts its element's sites in the structure's order.", "Spin–orbit coupling is left out, which can move the gradients at and beside Pt. In our tests it moved some heavy elements' by next to nothing, and Bi's in Bi₂Se₃ by over half."], "caution": "Some of these results are doubtful; see the notes after them.", "structure": {"cell": {"a": 4.091, "b": 8.098, "c": 5.424}, "sites": [["Pt", "2a", 0, 0.0913, 0], ["Pt", "2b", 0.5, 0.3898, 0.5142], ["Zn", "2a", 0, 0.4254, 0.8304], ["Al", "2a", 0, 0.2219, 0.4167], ["Al", "2b", 0.5, 0.0799, 0.6853], ["Al", "2b", 0.5, 0.2927, 0.0745]], "relaxed_in": "r²SCAN", "starting_structure": "a calculated one from the Alexandria database"}, "values": {"sites": {"Pt1": {"Vzz_1e21_V_per_m2": 16.3, "asymmetry": 0.32, "Vzz_axis": "along c"}, "Pt2": {"Vzz_1e21_V_per_m2": 17.9, "asymmetry": 0.39, "Vzz_axis": "at 22° to its shortest bond (to Al)"}, "Zn": {"Vzz_1e21_V_per_m2": -3.39, "asymmetry": 0.62, "isotope": "67Zn", "quadrupole_coupling_size_MHz": 10.0, "highest_NQR_line_MHz": 2.81}, "Al1": {"Vzz_1e21_V_per_m2": 2.72, "asymmetry": 0.2, "isotope": "27Al", "quadrupole_coupling_size_MHz": 9.65, "highest_NQR_line_MHz": 2.87}, "Al2": {"Vzz_1e21_V_per_m2": -1.5, "asymmetry": 0.05, "isotope": "27Al", "quadrupole_coupling_size_MHz": 5.31, "highest_NQR_line_MHz": 1.59}, "Al3": {"Vzz_1e21_V_per_m2": 1.49, "asymmetry": 0.68, "isotope": "27Al", "quadrupole_coupling_size_MHz": 5.3, "highest_NQR_line_MHz": 1.48}}}, "ground_state": {"method": "r²SCAN", "program": "dft", "energy_above_hull_meV_per_atom": 71, "magnetic_order": "none"}, "notes_on_the_results": {"notes": ["By Löwdin's projections in the DFT code, Pt1's d orbitals hold 9.04 electrons, and dxy + dx²−y² − (dxz + dyz)/2 − dz² is −0.03, with z along the axis of Vzz; Pt2's d orbitals hold 9.12 electrons, and dxy + dx²−y² − (dxz + dyz)/2 − dz² is −0.02, with z along the axis of Vzz. These counts move charge from anions to cations, so they compare only between sites with like neighbours, and to about 0.03 electron. A positive imbalance makes Vzz more positive, but uneven p orbitals, which aren't counted, often outweigh it.", "The gradient at Pt1 and Pt2 is what is left of large parts that cancel.", "At Zn, Al1, Al2 and Al3, a coarser mesh of k-points may change the gradient by up to a quarter, or by 0.04 × 10²¹ V/m² where it is small.", "We haven't compared a gradient at Pt1 and Pt2 with measurement, so the known error doesn't cover it."]}, "run_times": {"this_property": ["r²SCAN single point with electric field gradients (12 atoms, 1,056 k-points): 2.4 min on 4 vCPUs (Intel Xeon).", "r²SCAN single point with electric field gradients on a coarser k-mesh as a check (12 atoms, 500 k-points): 62 s on 4 vCPUs (Intel Xeon).", "r²SCAN single point (12 atoms, 500 k-points): 49 s on 4 vCPUs (AMD EPYC).", "Together these used 17 vCPU-minutes."]}}